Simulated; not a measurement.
{"formula": "Y2CrN3", "space_group": "Immm", "property": "relaxed structure and formation energy", "method": {"name": "r²SCAN", "program": "dft", "known_error": "On magnetic metals in our tests, it missed measured formation enthalpies by 0.08 eV per atom and volumes by 2% on average. Its competing phases and elements may have used any of our builds. Put on one zero, their energies agreed within 0.13 meV per atom in nine of ten, but about one magnetic run in fifty ended in another state."}, "notes": ["A learned potential took the relaxation's first steps, and DFT finished it. No distortion of lower symmetry was looked for, except any that an order of spins or orbitals brings, so the crystal may be unstable against one.", "The hull is built from a list of measured and predicted phases of these elements, in the same method. Most of those were relaxed by a learned potential and then loosely by DFT, which in a few left the potential's cell as it was.", "In our tests the cohesive energies of 22 transition metals missed by 0.4 eV per atom on average, and a compound carries its elements' errors in proportion.", "The states at the Fermi level are averaged over about 0.1 eV.", "A label such as N1 counts that element's sites, in the structure's order.", "Our list of phases has no other structure of this formula, so none was compared.", "The relaxed crystal is itself among the listed phases, one from the Materials Project.", "r²SCAN can give a metal moments that are too large, or that the real one lacks, and can choose the wrong order."], "values": {"formation_energy_eV_per_atom": -1.457, "energy_above_hull_meV_per_atom": 136, "cohesive_energy_eV_per_atom": 5.81, "band_gap_eV": 0.0, "states_at_fermi_level_per_eV_per_atom": 0.17, "unenhanced_sommerfeld_coefficient_mJ_per_K2_per_mol_of_atoms": 0.41, "density_g_per_cm3": 5.81, "volume_Å3_per_atom": 12.95, "magnetic_order": "antiferromagnetic", "kind_of_order_is_decided_in_this_method": true, "net_moment_μB_per_formula_unit": 0.0, "dimensions_of_bonding": 3, "is_polar": false, "nearest_neighbours_Å": {"Cr–N": 1.83, "Y–N": 2.31}, "neighbours": {"Y": "7 N (1 at 2.31, 4 at 2.49 and 2 at 2.57 Å), 4 Cr at 3.16 Å and 8 Y (2 at 3.35, 4 at 3.48 and 2 at 3.67 Å)", "Cr": "4 N (2 at 1.83 and 2 at 2.07 Å, the nearest two 180° apart) and 8 Y at 3.16 Å", "N1": "2 Cr at 1.83 Å (180° apart) and 4 Y at 2.57 Å", "N2": "1 Cr at 2.07 Å and 5 Y (1 at 2.31 and 4 at 2.49 Å)"}, "shortest_distances_of_other_pairs_Å": {"Cr–Cr": 3.35}, "lowest_mixture_of_other_formulas": [{"formula": "YN", "space_group": "Fm-3m", "share_of_atoms": 0.667, "formation_energy_eV_per_atom": -1.959, "structure_is_from": "the Materials Project"}, {"formula": "CrN", "space_group": "Fm-3m", "share_of_atoms": 0.333, "formation_energy_eV_per_atom": -0.862, "structure_is_from": "the Materials Project"}], "energy_above_that_mixture_meV_per_atom": 136}, "structure": {"cell": {"a": 3.348, "b": 3.665, "c": 12.665}, "sites": [["Y", "4i", 0, 0, 0.3461], ["Cr", "2a", 0, 0, 0], ["N", "2d", 0.5, 0, 0.5], ["N", "4i", 0, 0, 0.1636]], "relaxed_in": "r²SCAN", "before_relaxation": {"source": "a calculated one from the Materials Project", "space_group": "Immm", "cell": {"a": 3.375, "b": 3.684, "c": 12.483}, "sites": [["Y", "4i", 0, 0, 0.3503], ["Cr", "2a", 0, 0, 0], ["N", "2d", 0.5, 0, 0.5], ["N", "4i", 0, 0, 0.1611]]}}, "notes_on_the_results": {"notes": ["Through its 7 N, Y shares faces with 2 Y, edges with 7 Y and 4 Cr, and corners with 6 Y and 1 Cr. Through its 4 N, Cr shares edges with 8 Y, and corners with 2 Y and 2 Cr (Cr–N–Cr 180°).", "The formation energy is relative to hcp Y (ferromagnetic in r²SCAN, unlike the real metal; the moments lower that metal by about 40 meV per Y atom), antiferromagnetic bcc Cr and N₂ molecules.", "Its electrons could fill whole bands, but these overlap the next by at least 1.64 eV."]}, "run_times": {"relaxation_and_ground_state": ["The learned potential PET-OMat, first guess at the structure, which DFT may not use (6 atoms): 8 s on 4 vCPUs (AMD EPYC).", "r²SCAN single point, 7 runs (6 atoms): from 10 s (576 k-points, light settings) to 36 s (1,125 k-points, spin-polarised) on 4 vCPUs (Intel Xeon), summing to 2.3 min.", "r²SCAN single point, 8 runs (12 atoms, spin-polarised): from 5 s (288 k-points, light settings) to 12 s (256 k-points, light settings) on 16 vCPUs, summing to 82 s.", "r²SCAN relaxation, 4 runs (spin-polarised): from 10 s (6 atoms, 480 k-points, 6 steps) to 12 s (6 atoms, 1,125 k-points, 4 steps) on 16 vCPUs (AMD EPYC), summing to 44 s.", "r²SCAN single point with band energies (12 atoms, 600 k-points, bands at 383 k-points, spin-polarised): 18 s on 16 vCPUs (AMD EPYC).", "Together these used 48 vCPU-minutes."]}}